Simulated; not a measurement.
{"material": "amorphous Ta₀.₇Zr₀.₃O₂.₃₅ on Ge", "family": "amorphous insulators on silicon, germanium and other cubic channels", "design": {"channel": "Ge", "host": "Ta", "guest": "Zr", "share": 0.3, "nitrogen": 0}, "what": "band alignment of amorphous Ta₀.₇Zr₀.₃O₂.₃₅ and Ge(001), as the mean of 10 stacks", "method": "A stack is periodic, with two abrupt interfaces on Ge(001), and has no native oxide, interlayer, hydrogen or fixed charge. The insulator has just enough extra anions to take the electrons of the faces' cut bonds. The insulator was melted and quenched between the faces by the learned potential PET-MAD, with every mass set to 25 u, under restraints that keep the channel whole, its back bonds free of anions, the anions apart and the film unpolarised. Then r²SCAN relaxed it for up to about eight steps at one k-point, with the channel's inner planes held, and lined up the two sides by the potentials at their atoms. The insulator's edges are medians over 6 cells of the glass alone, which PET-MAD quenched and r²SCAN relaxed. They are from PBE0 with 1/ε∞ of exact exchange, in one snapshot of PET-MAD's zero-point and 300 K vibrations. The channel's edges are HSE06's at r²SCAN's lattice, with the valence edge raised as spin–orbit coupling raises r²SCAN's. The code is our DFT code, but for the channel's lattice and spin–orbit shift and the glass's ε∞, which are VASP's. The optical permittivity is from r²SCAN in VASP.", "check_against_measurements": {"summary": "This method failed its check, against internal photoemission from one group on 12 channels and photoemission from seven groups on silicon. Between channels, a change in the insulator's conduction edge over the channel's valence edge was 0.68 eV off (root mean square), where 0.5 was allowed and predicting no change gives 0.70. A change of insulator was 0.69 eV off for electrons, against 0.64, and 0.87 for holes, against 0.92. Without silica, both were about twice as far off as predicting no change. Against internal photoemission, the conduction edges of insulators other than silica lay 0.5 eV too low on silicon, on average, and 0.5 eV too high on germanium. Barriers for holes were 0.7 eV too high on average, and Al₂O₃'s and HfO₂'s on silicon 0.9 to 2.3 eV too high. Nine of the alloy channels weren't compared, SiGe among them. The channel's gap, which the barrier for electrons subtracts, is unchecked, as are the density, the permittivity and the bonds.", "properties": {}}, "caveats": ["The potential feels no long-range field, and it sets where the ions near the interface end up, and so the interface's dipole. Melting eight pairs again in r²SCAN moved their mean barriers by up to 0.7 eV, and the standard errors leave that out.", "A stack has a gap if r²SCAN gives it over 0.3 eV at its one k-point. The others are averaged in, and the mean is unsound if they are the majority.", "By our own rule, a cell is partly crystallised if its cations' strongest Bragg peak is over half a perfect crystal's. Glassy ones have 0.15 to 0.4 of it, and some lie between.", "The hybrid's gaps of these glasses can miss those of real films by about 2 eV either way. Silica's is 9.9 eV against a measured 8.9 (Afanas'ev and Stesmans, 2000)."], "percent_of_stacks_with_a_gap": 90.0, "channel_gap_ev": 0.618, "values": {"electron_barrier_ev": 1.791, "hole_barrier_ev": 3.133, "insulator_gap_ev": 5.543, "density_g_cm3": 6.533, "optical_permittivity": 4.086}, "standard_errors_of_sampling": {"electron_barrier_ev": 0.148, "hole_barrier_ev": 0.084, "insulator_gap_ev": 0.144, "density_g_cm3": 0.085, "optical_permittivity": 0.046}, "standard_deviation_between_stacks_ev": 0.253, "with_the_glass_edges_from": {"r2scan": {"electron_barrier_ev": 1.119, "hole_barrier_ev": 2.275}, "hse06": {"electron_barrier_ev": 1.511, "hole_barrier_ev": 2.958}, "dielectric_dependent_pbe0_at_rest": {"electron_barrier_ev": 1.884, "hole_barrier_ev": 3.296}}, "partly_crystallised_but_counted_with_the_rest": {"stacks": "0 of 10", "cells_of_the_glass": "0 of 6"}, "definitions": "The barrier for holes is the channel's valence edge less the insulator's, and that for electrons is the insulator's conduction edge less the channel's. By our own rule, the glass's valence edge passes over one filled level for every 20 anions, which in oxides usually puts it 0.2 to 0.7 eV under the highest, and with nitrogen can put it further. Its conduction edge passes over up to as many empty levels that are spread over fewer than ten atoms.", "run_times": ["r²SCAN and HSE06 on the channel's crystal in our DFT code (8 atoms): 44 s on 16 vCPUs (Intel Xeon).", "melt, quench and vibrations of the glass with PET-MAD, 6 runs (97 atoms): 1,960 to 2,048 s each on 4 vCPUs (AMD EPYC).", "r²SCAN relaxation of the glass in our DFT code, 6 runs (97 atoms): 258 to 1,275 s each on 16 vCPUs (AMD EPYC, Intel Xeon).", "levels of the glass in our DFT code, once with HSE06 and twice with dielectric-dependent PBE0, 6 runs (97 atoms): 197 to 772 s each on 16 vCPUs (AMD EPYC, Intel Xeon).", "melt and quench of the insulator on the channel with PET-MAD, 10 runs (228 atoms): 1,030 to 2,503 s each on 16 vCPUs (AMD EPYC).", "r²SCAN relaxation of the stack in our DFT code, 10 runs (228 atoms): 184 to 448 s each on 16 vCPUs (AMD EPYC, Intel Xeon)."]}